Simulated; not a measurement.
{"formula": "Y2PtAu", "space_group": "P2_1/m", "property": "Bader charges", "method": {"name": "r²SCAN, with Bader's analysis of the density", "program": "our DFT code", "known_error": "In our tests on over 100 crystals, our DFT code's and VASP's mean charges of an element differed by 0.01 e in the median, and by about 0.3 e at most, in perchlorates, where our DFT code's match a calculation with all the electrons."}, "notes": ["A Bader charge is not an oxidation state: in a salt it's usually smaller, and in an alloy it also counts how the atoms share the space.", "Our own script averages the atoms' charges, and gives any maximum of the density on a bond between two like atoms of a non-metal or metalloid to those atoms.", "Electrons between the atoms, as in an electride, count as an atom's unless the density has a maximum there.", "The values leave out spin–orbit coupling."], "caution": "The crystal's structure or ground state is in some doubt; see the notes after the results.", "structure": {"cell": {"a": 5.683, "b": 4.557, "c": 7.541, "beta": 109.91}, "sites": [["Y", "2e", 0.2174, 0.25, 0.4346], ["Y", "2e", 0.2317, 0.25, 0.9269], ["Pt", "2e", 0.671, 0.25, 0.2927], ["Au", "2e", 0.679, 0.25, 0.7928]], "relaxed_in": "r²SCAN", "starting_structure": "a calculated one from the Alexandria database"}, "values": {"mean_charges_e": {"Y": 1.74, "Pt": -1.92, "Au": -1.57}, "mean_basin_volumes_Å3": {"Y": 15.6, "Pt": 30.8, "Au": 29.9}}, "ground_state": {"method": "r²SCAN", "program": "our DFT code", "energy_above_hull_meV_per_atom": 0, "magnetic_order": "none"}, "notes_on_the_results": {"notes": ["The remaining notes are on the crystal's structure and ground state.", "Learned potentials relaxed some other structures of this formula and put them higher, and DFT didn't calculate them, so one may still be lower."]}, "run_times": {"this_property": ["Our DFT code, r²SCAN single point with Bader charges (8 atoms, 490 k-points): 12 s on 16 vCPUs (AMD EPYC)."]}}